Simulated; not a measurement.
{"formula": "CsKAgBr3", "space_group": "P2_1/m", "property": "band gap", "method": {"name": "HSE06, without phonons or spin–orbit coupling, but for the values that name the coupling", "program": "dft", "known_error": "In our tests on 80 compounds of Cu or Ag, HSE06 missed the measured gap by 0.35 eV on average, and was usually too narrow."}, "notes": ["Coordinates of k are in the reciprocal axes of the conventional cell."], "values": {"band_gap_eV": 3.88, "gap_type": "direct", "valence_top_at": "Γ", "conduction_bottom_at": "Γ", "least_direct_gap_eV": 3.88, "band_gap_with_spin_orbit_eV": 3.79}, "structure": {"cell": {"a": 9.838, "b": 4.574, "c": 10.168, "beta": 105.54}, "sites": [["Cs", "2e", 0.2034, 0.25, 0.2364], ["K", "2e", 0.6647, 0.25, 0.1398], ["Ag", "2e", 0.0817, 0.25, 0.5935], ["Br", "2e", 0.0967, 0.25, 0.8588], ["Br", "2e", 0.5439, 0.25, 0.8144], ["Br", "2e", 0.7945, 0.25, 0.4732]], "relaxed_in": "r²SCAN+rVV10", "starting_structure": "a calculated one from the Alexandria database"}, "ground_state": {"method": "r²SCAN+rVV10", "program": "dft", "energy_above_hull_meV_per_atom": 39, "band_gap_eV": 3.03, "magnetic_order": "none"}, "notes_on_the_results": {"notes": ["The valence bands are as high at the zone-boundary point k = (0.5, 0, −0.5), to within 0.01 eV.", "The gap with spin–orbit coupling is HSE06's, less the 0.09 eV that the coupling takes from the gap in r²SCAN on this structure."]}, "run_times": {"this_property": ["HSE06 single point with band energies (12 atoms, 12 k-points, bands at 6 k-points): 9 s on 16 vCPUs (AMD EPYC).", "r²SCAN single point, 2 runs (12 atoms): 21 s (30 k-points) and 41 s (80 k-points) on 4 vCPUs (Intel Xeon).", "r²SCAN single point with band energies (12 atoms, 30 k-points, bands at 64 k-points): 13 s on 16 vCPUs (Intel Xeon).", "r²SCAN single point with band energies (12 atoms, 30 k-points, bands at 10 k-points): 14 s on 4 vCPUs (Intel Xeon).", "r²SCAN+SOC single point with band energies (12 atoms, 30 k-points, with a search for the band edges over many further k-points): 21 s on 16 vCPUs (Intel Xeon).", "Together these used 17 vCPU-minutes.", "Of these, the runs added for a study of the band edges with spin–orbit coupling (methods run: r²SCAN, r²SCAN+SOC) used 14 vCPU-minutes.", "A calculation may also rest on runs that weren't added for it."]}}